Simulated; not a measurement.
{"formula": "In7AlP8", "space_group": "F-43m", "property": "phonon spectrum", "method": {"name": "harmonic phonons by finite displacements in r²SCAN+rVV10", "program": "The DFT code for the forces and phonopy 4.13 for the interpolation, with our own scripts for the force constants and sums", "known_error": "In our tests of r²SCAN on insulators without moments, the highest optical frequency at Γ, without any longitudinal shift, was typically 1.3% from the measured one (91 crystals) and the entropy at 298 K 1.2% (62), with nine in ten within about 6 and 4%, but one soft polar mode was 30% too low."}, "notes": ["The force constants are from frozen waves at 3 distinct wavevectors, on a superlattice that is at least 16 Å across.", "The LO–TO splitting is from Born charges and ε∞ found by perturbation theory with r²SCAN.", "The optical frequencies at Γ are without the shift of the longitudinal modes.", "The sums over the modes are given whether or not the crystal survives to each temperature, and leave out anharmonicity and thermal expansion.", "An instability between the calculated wavevectors could be missed, as could a weak one to a uniform strain.", "The Debye temperature is that of a Debye spectrum with the same mean frequency, and can lie far from the usual one, which rests on the sound waves.", "The dispersion's lines are in the reciprocal axes of the conventional cell, and run from Γ up to the wave that doubles the primitive cell. A point with * is interpolated, which is least sure for the lowest branches, and can make a real mode imaginary. At ζ = 0 the longitudinal modes have their shift for that direction.", "The remaining notes are on the crystal's structure and ground state.", "The gap in r²SCAN+rVV10 is typically 20 to 30% too narrow, by our tests."], "values": {"has_imaginary_modes": false, "highest_frequency_cm-1": 410, "optical_frequencies_at_gamma_cm-1": [54, 54, 54, 55, 55, 56, 56, 56, 68, 68, 68, 88, 88, 88, 166, 177, 177, 177, 225, 225, 225, 305, 305, 305, 306, 306, 306, 306, 306, 322, 322, 322, 327, 327, 327, 332, 334, 334, 341, 341, 341, 343, 383, 383, 383], "highest_longitudinal_frequency_at_gamma_cm-1": 398, "frequencies_at_zone_boundary_cm-1": {"L": [46, 46, 48, 48, 65, 65, 65, 67, 80, 80, 88, 89, 89, 96, 96, 106, 119, 142, 157, 160, 160, 202, 211, 211, 300, 300, 307, 307, 308, 312, 312, 317, 319, 321, 321, 322, 322, 325, 337, 345, 345, 348, 348, 348, 353, 378, 378, 404], "X": [60, 60, 62, 62, 63, 64, 74, 74, 82, 83, 90, 92, 92, 105, 108, 108, 122, 137, 142, 154, 154, 198, 207, 207, 295, 304, 304, 307, 310, 311, 314, 314, 316, 320, 321, 321, 328, 328, 339, 343, 349, 349, 350, 351, 355, 374, 374, 410]}, "dispersion_cm-1": {"(ζ, 0, 0)": {"ζ = 0": [0, 0, 0, 54, 54, 54, 55, 55, 56, 56, 56, 67, 67, 67, 88, 88, 88, 166, 177, 177, 177, 225, 225, 227, 305, 305, 306, 306, 306, 306, 306, 319, 322, 322, 327, 327, 327, 332, 333, 334, 334, 341, 341, 342, 343, 383, 383, 398], "ζ = 1/2*": [38, 38, 59, 60, 61, 61, 68, 70, 70, 72, 72, 74, 76, 76, 97, 97, 100, 155, 163, 167, 167, 214, 217, 217, 299, 303, 303, 308, 310, 311, 311, 311, 319, 322, 322, 323, 327, 327, 337, 339, 345, 345, 345, 347, 350, 378, 378, 404], "ζ = 1": [60, 60, 62, 62, 63, 64, 74, 74, 82, 83, 90, 92, 92, 105, 108, 108, 122, 137, 142, 154, 154, 198, 207, 207, 295, 304, 304, 307, 310, 311, 314, 314, 316, 320, 321, 321, 328, 328, 339, 343, 349, 349, 350, 351, 355, 374, 374, 410]}, "(ζ, ζ, 0)": {"ζ = 0": [0, 0, 0, 54, 54, 54, 55, 55, 56, 56, 56, 67, 67, 67, 88, 88, 88, 166, 177, 177, 177, 225, 225, 227, 305, 305, 306, 306, 306, 306, 306, 319, 322, 322, 327, 327, 327, 332, 333, 334, 334, 341, 341, 342, 343, 383, 383, 398], "ζ = 1/2*": [38, 58, 59, 60, 69, 69, 70, 72, 73, 77, 81, 84, 89, 92, 93, 101, 113, 146, 154, 160, 162, 203, 212, 213, 300, 300, 303, 309, 311, 312, 312, 315, 319, 320, 321, 324, 324, 325, 336, 344, 344, 347, 348, 349, 354, 378, 380, 403], "ζ = 1": [60, 60, 62, 62, 63, 64, 74, 74, 82, 83, 90, 92, 92, 105, 108, 108, 122, 137, 142, 154, 154, 198, 207, 207, 295, 304, 304, 307, 310, 311, 314, 314, 316, 320, 321, 321, 328, 328, 339, 343, 349, 349, 350, 351, 355, 374, 374, 410]}, "(ζ, ζ, ζ)": {"ζ = 0": [0, 0, 0, 54, 54, 54, 55, 55, 56, 56, 56, 67, 67, 67, 88, 88, 88, 166, 177, 177, 177, 225, 225, 227, 305, 305, 306, 306, 306, 306, 306, 319, 322, 322, 327, 327, 327, 332, 333, 334, 334, 341, 341, 342, 343, 383, 383, 398], "ζ = 1/4*": [27, 27, 54, 54, 59, 60, 60, 67, 68, 72, 72, 73, 75, 75, 91, 91, 103, 157, 167, 169, 169, 217, 219, 219, 301, 301, 306, 306, 307, 310, 310, 317, 321, 321, 324, 324, 324, 326, 336, 341, 341, 344, 344, 346, 349, 380, 380, 401], "ζ = 1/2": [46, 46, 48, 48, 65, 65, 65, 67, 80, 80, 88, 89, 89, 96, 96, 106, 119, 142, 157, 160, 160, 202, 211, 211, 300, 300, 307, 307, 308, 312, 312, 317, 319, 321, 321, 322, 322, 325, 337, 345, 345, 348, 348, 348, 353, 378, 378, 404]}}, "density_of_states": {"bin_width_cm-1": 25, "percent_of_modes": [0, 2, 16, 13, 5, 2, 6, 1, 5, 0, 0, 2, 24, 15, 3, 4, 2]}, "mean_frequency_cm-1": 219, "mean_frequency_by_element_cm-1": {"In": 123, "Al": 288, "P": 295}, "debye_temperature_of_the_mean_frequency_K": 420, "widest_gap_cm-1": 68, "branch_groups": [{"branches": 17, "range_cm-1": [0, 125], "kinetic_energy_percent": {"In": 83, "P": 15}}, {"branches": 4, "range_cm-1": [134, 177], "kinetic_energy_percent": {"In": 94}}, {"branches": 3, "range_cm-1": [195, 227], "kinetic_energy_percent": {"P": 37, "Al": 35, "In": 28}}, {"branches": 21, "range_cm-1": [295, 356], "kinetic_energy_percent": {"P": 89, "In": 11}}, {"branches": 2, "range_cm-1": [374, 383], "kinetic_energy_percent": {"Al": 54, "P": 46}}, {"branches": 1, "range_cm-1": [398, 410], "kinetic_energy_percent": {"P": 52, "Al": 48}}], "zero_point_energy_meV_per_atom": 40.8, "vibrational_free_energy_meV_per_atom": {"50 K": 40, "100 K": 36, "200 K": 19, "298 K": -7, "600 K": -130, "1000 K": -352}, "vibrational_entropy_J_per_K_mol_atoms": {"50 K": 4.0, "100 K": 10.5, "200 K": 21.8, "298 K": 30.3, "600 K": 46.6, "1000 K": 59.1}, "isochoric_heat_capacity_J_per_K_mol_atoms": {"50 K": 6.7, "100 K": 12.6, "200 K": 19.7, "298 K": 22.3, "600 K": 24.2, "1000 K": 24.7}, "isochoric_specific_heat_at_298_K_J_per_g_K": 0.33, "mean_on_site_force_constant_N_per_m": {"In": 148, "Al": 150, "P": 172}, "rms_displacement_along_one_axis_at_298_K_Å": {"In": 0.101, "Al": 0.094, "P": 0.094}, "rms_displacement_along_one_axis_at_0_K_Å": {"In": 0.041, "Al": 0.053, "P": 0.049}}, "structure": {"cell": {"a": 11.663}, "sites": [["In", "4a", 0, 0, 0], ["In", "24g", 0.0006, 0.25, 0.25], ["Al", "4b", 0.5, 0.5, 0.5], ["P", "16e", 0.3806, 0.3806, 0.3806], ["P", "16e", 0.875, 0.875, 0.875]], "relaxed_in": "r²SCAN+rVV10", "starting_structure": "an ordered model of a disordered alloy, made by putting other elements into a structure from the Materials Project or the Crystallography Open Database and relaxing it with the learned potential PET-OMat"}, "ground_state": {"method": "r²SCAN+rVV10", "program": "dft", "energy_above_hull_meV_per_atom": 9, "magnetic_order": "none"}, "notes_on_the_results": {"notes": ["The zone's boundary is listed only where a wave doubles the cell. The softest mode there has 81% of its kinetic energy on In and 19% on P, and moves the atoms mostly across the wavevector. In moves furthest."]}, "run_times": {"this_property": ["r²SCAN+rVV10 single point (16 atoms, 4×4×4 k-mesh): 12 s on 4 vCPUs (AMD EPYC).", "r²SCAN+rVV10 single point, 26 runs: from 9 s (16 atoms, 4×4×4 k-mesh) to 53 s (32 atoms, 32 k-points) on 16 vCPUs, summing to 8.4 min.", "r²SCAN DFPT permittivity and Born charges with their ground state (16 atoms, 4×4×4 k-mesh, 4×4×4 k-mesh for the density and further k-points of its own for the field's response): 43 s on 16 vCPUs (AMD EPYC).", "phonopy, phonon spectrum and thermal properties from given force constants (16 atoms): 4 s on 4 vCPUs (Intel Xeon).", "phonopy, phonon density of states from given force constants (16 atoms): 2 s on 4 vCPUs (Intel Xeon).", "phonopy, phonon dispersion from given force constants (16 atoms): 2 s on 4 vCPUs (Intel Xeon).", "Together these used 2.5 vCPU-hours."]}}